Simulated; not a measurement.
{"formula": "Na5Dy4Si4O16F", "space_group": "I-4", "property": "relaxed structure and formation energy", "method": {"name": "r²SCAN", "program": "our DFT code", "known_error": "On compounds of trivalent lanthanides with 4f in the core in our tests, it missed measured volumes by 1.5% and five formation enthalpies by 0.1 eV per atom on average. Its competing phases and elements may have used any of our builds. Put on one zero, their energies agreed within 0.13 meV per atom in nine of ten, but about one magnetic run in fifty ended in another state."}, "notes": ["A learned potential took the relaxation's first steps, and DFT finished it. No distortion of lower symmetry was looked for, except any that an order of spins or orbitals brings, so the crystal may be unstable against one.", "The hull is built from a list of measured and predicted phases of these elements, in the same method. Most of those were relaxed by a learned potential and then loosely by DFT, which in a few left the potential's cell as it was.", "A label such as Na1 counts that element's sites, in the structure's order.", "Our list of phases has no other structure of this formula, so none was compared.", "Dy is calculated as trivalent, with its 4f electrons held in the core, so their moment and levels are left out. Its PAW file is pslibrary's, regenerated with an added f projector that was set by agreement with VASP.", "Holding 4f in the core leaves false steps in formation energy from one lanthanide to the next. In our tests against measurement, and relative to La₂O₃, the sesquioxides in plain r²SCAN are bound too weakly by 0.4 eV for each Pr, 0.25 for Nd and 0.1 for Sm, and too strongly by up to 0.1 for Tb to Er and 0.2 for Tm. Gd's and Lu's, with 4f in the valence, are 0.15 and 0.2 too weak on that scale. The steps are smaller in alloys. The energy above the hull mostly cancels these steps. A frozen 4f shell overstates the lanthanides' contraction. In our r²SCAN tests against measured cells, insulators' volumes were typically 2% too large with Pr or Nd and 1 to 2% too small with Dy to Tm, against 0.5% too large with Y, La or Lu.", "The gap in r²SCAN is usually too narrow, but the 4f levels that are left out, above all Pr's and Tb's, can really lie inside a wide gap, and make the real one narrower still."], "structure": {"cell": {"a": 11.538, "c": 5.396}, "sites": [["Na", "2a", 0, 0, 0], ["Na", "8g", 0.0891, 0.3946, 0.4897], ["Dy", "8g", 0.1155, 0.8179, 0.4759], ["Si", "8g", 0.1039, 0.247, 0.9888], ["O", "8g", 0.0336, 0.2071, 0.7414], ["O", "8g", 0.0488, 0.1853, 0.2322], ["O", "8g", 0.1097, 0.3873, 0.0179], ["O", "8g", 0.2034, 0.7636, 0.0676], ["F", "2b", 0, 0, 0.5]], "relaxed_in": "r²SCAN", "before_relaxation": {"source": "a calculated one from the Materials Project", "space_group": "I-4", "cell": {"a": 11.682, "c": 5.437}, "sites": [["Na", "2a", 0, 0, 0], ["Na", "8g", 0.0893, 0.3952, 0.4931], ["Dy", "8g", 0.1156, 0.8172, 0.4775], ["Si", "8g", 0.1034, 0.2468, 0.9893], ["O", "8g", 0.034, 0.2056, 0.7417], ["O", "8g", 0.0484, 0.1872, 0.2355], ["O", "8g", 0.1089, 0.3873, 0.0131], ["O", "8g", 0.2031, 0.7643, 0.0647], ["F", "2b", 0, 0, 0.5]]}}, "values": {"formation_energy_eV_per_atom": -3.216, "energy_above_hull_meV_per_atom": 0, "band_gap_eV": 5.66, "gap_is_direct": false, "least_direct_gap_eV": 5.71, "density_g_per_cm3": 5.33, "volume_Å3_per_atom": 11.97, "magnetic_order_without_4f_moments": "none", "dimensions_of_bonding": 3, "is_polar": false, "nearest_neighbours_Å": {"Si–O": 1.62, "Dy–O": 2.26, "Na–O": 2.33, "Dy–F": 2.49}, "neighbours": {"Na1": "8 O (4 at 2.54 and 4 at 2.79 Å) and 2 F at 2.70 Å", "Na2": "7 O at 2.33 to 2.86 Å [1 more O at 3.19 Å]", "Dy": "7 O at 2.26 to 2.51 Å and 1 F at 2.49 Å", "Si": "4 O (1 at 1.62, 2 at 1.63 and 1 at 1.64 Å) [SiO₄ tetrahedron, angles 103 to 112°]", "O1 and O2": "1 Si at 1.62 to 1.63 Å, 2 Dy at 2.26 to 2.34 Å and 2 Na at 2.54 to 2.83 Å", "O3": "1 Si at 1.63 Å, 4 Na at 2.33 to 2.86 Å and 1 Dy at 2.40 Å", "O4": "1 Si at 1.64 Å, 1 Na at 2.33 Å and 2 Dy at 2.34 and 2.51 Å", "F": "4 Dy at 2.49 Å and 2 Na at 2.70 Å"}, "shortest_distances_of_other_pairs_Å": {"Dy–Si": 2.94, "Na–Si": 3.07, "Na–Na": 3.19, "Na–Dy": 3.4, "Dy–Dy": 3.53}, "lowest_mixture_of_other_formulas": [{"formula": "NaDySiO4", "space_group": "Pnma", "share_of_atoms": 0.933, "formation_energy_eV_per_atom": -3.23, "structure_is_by_analogy": true}, {"formula": "NaF", "space_group": "Fm-3m", "share_of_atoms": 0.067, "formation_energy_eV_per_atom": -2.951, "structure_is_from": "the Materials Project"}], "energy_above_that_mixture_meV_per_atom": -5}, "notes_on_the_results": {"notes": ["Through its 8 O and 2 F, Na1 shares faces with 8 Dy, edges with 4 Si, and corners with 10 Na. Through its 7 O, Na2 shares faces with 2 Dy, edges with 5 Na, 1 Dy and 2 Si, and corners with 4 Na, 2 Dy and 3 Si. Through its 7 O and 1 F, Dy shares faces with 4 Na and 2 Dy, edges with 1 Na and 2 Si, and corners with 2 Na, 3 Dy and 3 Si. Through its 4 O, Si shares edges with 3 Na and 2 Dy, and corners with 3 Na and 3 Dy.", "The formation energy is relative to bcc Na, hcp Dy (taken without spin, though weak 5d moments would lower that metal by about 20 meV per atom in r²SCAN with 4f frozen), diamond Si, O₂ molecules and F₂ molecules.", "The relaxed crystal is itself among the listed phases, one from the Materials Project, and the Materials Project or the COD lists a sample in its space group.", "No moments survive from a start with parallel spins.", "The band gap is indirect, from a point near k = (0, 0, 0.18) to Γ. At their nearest, the two edges' k-points lie 0.21 Å⁻¹ apart. The least direct gap lies at Γ. Here k is in the reciprocal axes of the conventional cell."]}, "run_times": {"relaxation_and_ground_state": ["The learned potential PET-OMat, first guess at the structure, which DFT may not use (30 atoms): 8 s on 4 vCPUs (Intel Xeon).", "Our DFT code, r²SCAN single point (30 atoms, 24 k-points, spin-polarised): 27 s on 4 vCPUs (AMD EPYC).", "Our DFT code, r²SCAN single point (30 atoms, 160 k-points): 17 s on 16 vCPUs (AMD EPYC).", "Our DFT code, r²SCAN relaxation (30 atoms, 24 k-points, 5 steps): 14 s on 16 vCPUs (AMD EPYC).", "Our DFT code, r²SCAN single point with band energies (30 atoms, 24 k-points, bands at 37 k-points): 17 s on 16 vCPUs (AMD EPYC).", "Our DFT code, r²SCAN single point with band energies (30 atoms, 24 k-points, bands at 9 k-points): 24 s on 4 vCPUs (AMD EPYC).", "Together these used 17 vCPU-minutes."]}}